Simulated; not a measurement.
{"material": "amorphous SiO₂/largely crystalline HfO₂ with an oxide layer of 50% P and 50% Y", "family": "dipole layers between amorphous silica and largely crystalline hafnia", "design": {"dopant": "P", "codopant": "Y", "share": 50}, "added_cations_1e14_per_cm2": {"P": 3.63, "Y": 3.63}, "method": "Learned potentials made this structure. NEP89 quenched the two films, and PET-MAD relaxed them, and then, with every mass set to 25 u, melted the middle of the stack at 5000 K, held it at 3200 K for 4.5 ps, cooled it to 1400 K in 9 ps and then to 100 K, and relaxed it. r²SCAN at 500 eV (PAW, Γ point, dipole correction) then relaxed it for up to 12 steps, towards 0.12 eV/Å. Atoms tagged 0 stayed where the potentials put them, and those tagged 2 moved as one body. A threshold shift is the vacuum step of a blank, which is the same stack with a layer of HfO₂, less this stack's. In trials with P alone, no chain of bonds joined the silica to the hafnia in 3 of 16 cells. The shift of such a cell is that of two separate faces with the oxide between them, and not of a bonded gate stack.", "check_against_measurements": "This method missed its check: for six elements, differences between mean shifts were 0.32 V off, where 0.25 was allowed and predicting no change gives 0.44. That supports a large change's direction, and not its size. The other quantities are unchecked. No measured shift was compared for P. Measured with Y alone, in other stacks: −0.14 V for 0.1 nm of its oxide, and −0.22 V for 0.7 nm (Zheng et al., IEEE Transactions on Electron Devices, 2022).", "limits": "There is no silicon channel, gate metal or fixed charge, and the layer was put at the interface by hand. The potentials have no explicit long-range electrostatics. PET-MAD's energies favour large dipoles more than r²SCAN's do, so it probably exaggerates differences between layers. The slab's free faces can set its gap.", "note": "This is one small glass. Its step scatters by about 0.8 V from glass to glass, so only the mean of many is a prediction. A state's shares are as the DFT code divides it among the atoms, and another division would give other shares.", "caution": "Some of these results are doubtful; see the notes after them.", "zero_of_the_shifts": "The blank only adds HfO₂ to HfO₂, which should shift nothing, yet its vacuum step lies 0.26 ± 0.05 V from that of the stack with no layer, for an unknown cause. So the zero of these shifts is unsure by about that much, and those from the blank were mostly more negative than the measured ones.", "threshold_shift_of_all_cells_V": {"mean": -0.352, "standard_error": 0.103, "cells": 126, "mean_from_the_stack_with_no_layer": -0.091}, "r2SCAN": {"vacuum_step_hafnia_less_silica_eV": 0.152, "slab_gap_eV": 3.917, "highest_filled_state_shares": {"O": 0.96, "Si": 0.0, "Hf": 0.04, "P": 0.0, "Y": 0.0}, "lowest_empty_state_shares": {"O": 0.67, "Si": 0.28, "Hf": 0.0, "P": 0.0, "Y": 0.04}, "threshold_shift_V": -1.702, "largest_force_left_eV_per_angstrom": 0.619, "dopants": {"P": {"effective_coordination_number": 3.96, "oxygen_bond_angstrom": 1.537, "share_of_its_oxygens_on_Si": 0.25, "share_of_its_oxygens_on_Hf": 0.44}, "Y": {"effective_coordination_number": 4.38, "oxygen_bond_angstrom": 2.207, "share_of_its_oxygens_on_Si": 0.67, "share_of_its_oxygens_on_Hf": 0.11}}, "Si_O_Si_bridges": 39, "oxygens_on_one_Si": 18, "O_O_bonds": 0}, "structure_from_the_learned_potentials": {"cell_angstrom": [10.5, 10.5, 30.0], "elements": "O O Si O O O O O O O Si O O O Si Si O O Si Si O O Si Si O O Si O Si Si O Si Si Si Si Si O Si Si O Si O Si O O O O O Si O O O O O O Si O O O O O O O Si O O Si O O O O O Hf O O Hf O O O O O Hf Hf Hf O Hf O O O O Hf O O O Hf O O Hf Hf O O O O O O O Hf O O O Hf Hf Hf O O O O O O O O Hf O O O Hf Hf Hf O Hf O Hf O O Hf O O O O Hf Hf Hf O O P O Y O O O O O Y O O O Y P O O P O O O P O Y O", "tags": "010111010010110100001001011111000111000000000101000011110111110111111000211212212211112222212211112211211212211121122121221121121222211211221221111111111111111111111111", "positions_angstrom": [[8.918, 8.432, 8.419], [3.958, 0.97, 12.012], [9.775, 1.052, 7.185], [8.068, 9.977, 10.252], [7.745, 6.595, 13.095], [5.647, 9.878, 10.697], [4.837, 8.443, 8.017], [4.355, 3.174, 13.61], [6.283, 1.078, 8.633], [0.777, 1.049, 6.598], [3.98, 8.264, 13.71], [5.702, 6.305, 5.588], [0.587, 0.408, 11.159], [4.619, 6.553, 9.952], [7.134, 6.383, 6.461], [10.451, 0.345, 15.014], [3.78, 4.45, 5.334], [2.109, 9.531, 5.473], [1.842, 8.138, 6.314], [5.511, 2.351, 7.987], [3.098, 6.964, 14.049], [2.535, 3.349, 7.287], [4.111, 5.93, 5.984], [9.577, 4.277, 10.278], [6.579, 3.515, 7.764], [0.602, 9.759, 14.072], [0.374, 1.504, 10.045], [6.402, 0.84, 14.177], [6.982, 7.714, 14.056], [8.663, 8.495, 9.98], [4.159, 5.885, 7.608], [8.142, 3.76, 7.486], [2.794, 3.078, 8.856], [5.754, 4.2, 16.326], [3.297, 5.774, 10.548], [0.565, 6.748, 10.773], [8.94, 2.442, 6.886], [2.239, 0.499, 6.171], [9.228, 8.556, 6.828], [8.087, 7.658, 6.059], [5.133, 6.892, 8.451], [8.111, 5.044, 6.461], [3.501, 2.99, 6.023], [4.367, 2.756, 9.056], [4.866, 2.257, 6.513], [10.258, 2.893, 10.68], [2.849, 6.98, 5.665], [7.755, 7.262, 10.589], [3.508, 9.333, 8.346], [3.264, 0.193, 7.452], [6.653, 6.576, 8.003], [2.259, 8.384, 7.883], [5.507, 7.715, 13.494], [2.137, 6.947, 10.453], [3.568, 5.142, 12.015], [4.142, 10.084, 11.234], [0.204, 7.961, 6.371], [2.741, 4.479, 9.707], [6.766, 1.787, 11.064], [6.26, 4.982, 11.41], [3.513, 8.841, 12.171], [10.183, 0.026, 16.546], [8.663, 4.085, 8.997], [6.742, 0.48, 10.16], [3.259, 9.803, 9.874], [8.824, 4.967, 11.577], [7.47, 5.956, 11.549], [1.822, 1.972, 9.438], [8.927, 0.759, 14.392], [9.102, 10.183, 6.576], [2.8, 1.732, 5.24], [9.939, 0.973, 8.805], [10.314, 8.05, 24.333], [5.198, 0.086, 21.001], [8.42, 0.852, 21.06], [6.814, 2.803, 24.336], [1.583, 5.329, 21.167], [1.567, 4.096, 24.707], [3.314, 1.327, 22.946], [4.59, 7.951, 20.605], [10.312, 9.302, 22.75], [3.314, 2.801, 24.333], [3.316, 9.51, 20.641], [10.392, 8.116, 20.517], [10.107, 9.825, 19.347], [10.258, 4.688, 20.428], [8.564, 1.657, 24.76], [3.314, 6.578, 22.948], [6.815, 6.577, 22.947], [8.562, 9.346, 24.708], [8.564, 5.465, 23.235], [8.702, 5.49, 16.591], [10.315, 6.58, 22.944], [1.563, 1.655, 24.758], [8.679, 10.019, 17.796], [0.954, 1.703, 14.837], [2.01, 7.961, 20.57], [10.345, 1.032, 20.522], [3.314, 8.051, 24.335], [5.064, 1.655, 24.759], [3.336, 5.083, 18.964], [0.2, 2.793, 19.897], [10.313, 1.329, 22.947], [7.208, 7.244, 15.592], [1.871, 4.081, 14.995], [5.064, 6.905, 24.759], [3.585, 4.962, 14.115], [6.813, 9.301, 22.751], [10.313, 4.052, 22.753], [5.24, 1.084, 18.266], [6.868, 4.947, 20.097], [6.698, 8.373, 20.638], [6.815, 8.05, 24.334], [8.518, 5.249, 21.226], [3.38, 0.728, 16.555], [5.06, 4.096, 24.708], [8.56, 4.097, 24.709], [8.189, 1.523, 18.256], [6.814, 1.328, 22.948], [5.06, 5.378, 21.119], [8.566, 6.905, 24.76], [5.064, 0.215, 23.235], [8.711, 7.947, 17.47], [8.571, 4.21, 19.048], [3.314, 4.051, 22.75], [4.357, 3.467, 18.614], [6.641, 1.112, 19.907], [1.563, 0.216, 23.232], [6.8, 6.782, 19.543], [5.064, 5.466, 23.235], [5.063, 9.345, 24.708], [8.562, 0.216, 23.234], [6.814, 4.05, 22.752], [10.102, 3.669, 14.095], [3.313, 6.237, 20.55], [1.562, 9.346, 24.706], [1.576, 0.185, 21.126], [8.572, 8.11, 21.158], [3.314, 9.3, 22.75], [10.314, 2.801, 24.336], [8.552, 3.38, 17.312], [1.563, 5.466, 23.235], [1.563, 6.905, 24.76], [3.011, 1.93, 18.748], [3.73, 0.758, 18.01], [7.135, 9.708, 19.198], [9.757, 5.737, 13.749], [3.348, 9.936, 18.681], [7.102, 3.377, 15.94], [4.454, 3.226, 16.579], [5.905, 3.008, 19.944], [9.662, 7.287, 15.225], [1.181, 9.205, 12.193], [7.675, 9.182, 13.819], [3.924, 9.562, 14.584], [10.356, 6.471, 19.526], [4.249, 1.175, 14.623], [7.568, 0.035, 14.657], [10.456, 3.244, 16.528], [10.221, 8.179, 10.549], [8.624, 6.978, 16.316], [6.036, 4.624, 17.91], [7.452, 10.146, 16.117], [5.203, 5.273, 15.235], [0.604, 3.202, 15.135], [0.512, 6.747, 12.384], [5.122, 3.071, 11.602], [0.085, 5.498, 9.901]]}, "structure_after_r2SCAN": {"cell_angstrom": [10.5, 10.5, 30.0], "elements": "O O Si O O O O O O O Si O O O Si Si O O Si Si O O Si Si O O Si O Si Si O Si Si Si Si Si O Si Si O Si O Si O O O O O Si O O O O O O Si O O O O O O O Si O O Si O O O O O Hf O O Hf O O O O O Hf Hf Hf O Hf O O O O Hf O O O Hf O O Hf Hf O O O O O O O Hf O O O Hf Hf Hf O O O O O O O O Hf O O O Hf Hf Hf O Hf O Hf O O Hf O O O O Hf Hf Hf O O P O Y O O O O O Y O O O Y P O O P O O O P O Y O", "tags": "010111010010110100001001011111000111000000000101000011110111110111111000211212212211112222212211112211211212211121122121221121121222211211221221111111111111111111111111", "positions_angstrom": [[8.918, 8.432, 8.419], [3.979, 1.094, 11.925], [9.775, 1.052, 7.185], [8.071, 10.01, 10.241], [7.863, 6.763, 13.044], [5.654, 9.953, 10.722], [4.837, 8.443, 8.017], [4.447, 3.296, 13.576], [6.283, 1.078, 8.633], [0.777, 1.049, 6.598], [4.119, 8.368, 13.664], [5.702, 6.305, 5.588], [0.587, 0.412, 11.157], [4.638, 6.545, 9.947], [7.134, 6.383, 6.461], [10.59, 0.614, 14.878], [3.78, 4.45, 5.334], [2.109, 9.531, 5.473], [1.842, 8.138, 6.314], [5.511, 2.351, 7.987], [3.214, 7.109, 14.052], [2.535, 3.349, 7.287], [4.111, 5.93, 5.984], [9.584, 4.308, 10.284], [6.579, 3.515, 7.764], [0.99, 10.049, 14.133], [0.369, 1.516, 10.052], [6.627, 1.21, 13.818], [7.003, 7.938, 13.847], [8.68, 8.537, 9.974], [4.159, 5.885, 7.608], [8.142, 3.76, 7.486], [2.794, 3.078, 8.856], [5.813, 4.814, 16.18], [3.304, 5.79, 10.553], [0.594, 6.802, 10.745], [8.94, 2.442, 6.886], [2.239, 0.499, 6.171], [9.228, 8.556, 6.828], [8.087, 7.658, 6.059], [5.133, 6.892, 8.451], [8.111, 5.044, 6.461], [3.501, 2.99, 6.023], [4.367, 2.756, 9.056], [4.866, 2.257, 6.513], [10.266, 2.917, 10.671], [2.849, 6.98, 5.665], [7.769, 7.306, 10.548], [3.508, 9.333, 8.346], [3.264, 0.193, 7.452], [6.653, 6.576, 8.003], [2.259, 8.384, 7.883], [5.583, 7.831, 13.157], [2.165, 6.972, 10.405], [3.582, 5.221, 12.031], [4.134, 10.176, 11.203], [0.204, 7.961, 6.371], [2.757, 4.478, 9.716], [6.824, 1.88, 10.984], [6.32, 5.08, 11.437], [3.475, 9.025, 12.224], [10.159, 0.46, 16.394], [8.663, 4.085, 8.997], [6.762, 0.53, 10.161], [3.269, 9.82, 9.861], [8.869, 5.025, 11.582], [7.546, 6.035, 11.562], [1.812, 1.978, 9.423], [9.13, 0.812, 14.032], [9.102, 10.183, 6.576], [2.8, 1.732, 5.24], [9.939, 0.973, 8.805], [10.145, 8.716, 24.025], [5.029, 0.748, 20.686], [8.252, 1.449, 20.782], [6.645, 3.468, 24.027], [1.417, 5.98, 20.878], [1.398, 4.762, 24.399], [3.145, 1.993, 22.638], [4.419, 8.605, 20.327], [10.143, 9.968, 22.441], [3.145, 3.467, 24.025], [3.144, 10.172, 20.332], [10.218, 8.67, 20.352], [9.96, 10.333, 19.143], [10.11, 5.286, 20.164], [8.395, 2.322, 24.452], [3.145, 7.244, 22.64], [6.646, 7.243, 22.639], [8.393, 10.011, 24.399], [8.395, 6.131, 22.926], [8.968, 5.998, 16.162], [10.146, 7.246, 22.636], [1.394, 2.32, 24.45], [8.599, 10.438, 17.581], [0.982, 2.019, 14.665], [1.848, 8.623, 20.281], [10.163, 1.619, 20.199], [3.145, 8.717, 24.026], [4.894, 2.321, 24.451], [3.069, 5.798, 18.655], [0.0, 3.388, 19.562], [10.144, 1.994, 22.639], [7.246, 7.67, 15.431], [1.747, 4.445, 14.708], [4.896, 7.571, 24.451], [3.718, 5.082, 14.15], [6.644, 9.966, 22.443], [10.144, 4.718, 22.445], [5.197, 1.68, 17.884], [6.709, 5.558, 19.822], [6.528, 8.977, 20.371], [6.646, 8.716, 24.026], [8.369, 5.849, 20.925], [3.345, 1.352, 16.204], [4.891, 4.762, 24.4], [8.391, 4.763, 24.401], [8.234, 1.967, 18.089], [6.645, 1.994, 22.639], [4.869, 5.992, 20.774], [8.397, 7.57, 24.452], [4.895, 0.881, 22.926], [8.776, 8.384, 17.249], [8.423, 4.799, 18.736], [3.145, 4.717, 22.441], [4.155, 4.245, 18.356], [6.486, 1.713, 19.62], [1.394, 0.881, 22.924], [6.663, 7.4, 19.29], [4.895, 6.131, 22.927], [4.894, 10.011, 24.4], [8.393, 0.882, 22.926], [6.644, 4.716, 22.443], [9.881, 3.849, 14.158], [3.133, 6.918, 20.264], [1.393, 10.012, 24.397], [1.431, 0.866, 20.811], [8.383, 8.701, 20.941], [3.145, 9.966, 22.442], [10.145, 3.467, 24.027], [8.7, 3.728, 17.203], [1.394, 6.132, 22.927], [1.394, 7.571, 24.451], [2.958, 2.611, 18.354], [3.683, 1.415, 17.67], [6.984, 10.281, 18.909], [9.851, 5.976, 13.87], [3.239, 10.633, 18.38], [7.111, 3.828, 16.045], [4.274, 4.134, 16.283], [5.745, 3.607, 19.616], [9.663, 7.934, 14.902], [1.161, 9.231, 12.268], [7.622, 9.425, 13.513], [4.363, 9.606, 14.596], [10.177, 7.071, 19.295], [4.451, 1.226, 14.367], [7.694, 0.285, 14.319], [10.646, 3.54, 16.504], [10.23, 8.222, 10.524], [8.724, 7.505, 16.032], [5.84, 5.382, 17.721], [7.517, 10.504, 15.802], [5.538, 5.688, 14.832], [0.584, 3.472, 15.029], [0.574, 6.855, 12.358], [5.226, 3.202, 11.593], [0.105, 5.526, 9.906]]}, "notes_on_the_results": {"known_limit": "The melt's height was fixed by an assumed volume for each oxide, mostly near its crystal's, so the added thickness largely repeats that input, and says little about which volumes suit a glass. Also, the blank's own HfO₂ opens about two Si–O–Si bridges a cell, and leaves about four more oxygens on one Si, so a gain in bridges against the blank needn't mean that a layer makes any. "}, "run_times": ["melt and quench of 2 cells with the learned potential PET-MAD, 64 runs (168 atoms): 2,067 to 4,628 s each on 4 vCPUs (AMD EPYC, Intel Xeon).", "r²SCAN relaxation, 128 runs (168 atoms): 126 to 1,154 s each on 16 vCPUs (AMD EPYC, Intel Xeon).", "HSE06 single point, 4 runs (168 atoms): 426 to 1,003 s each on 16 vCPUs (AMD EPYC, Intel Xeon)."]}